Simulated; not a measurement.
{"material": "amorphous SiO₂/largely crystalline HfO₂ with an oxide layer of 75% Pm and 25% Sn", "family": "dipole layers between amorphous silica and largely crystalline hafnia", "design": {"dopant": "Sn", "codopant": "Pm", "share": 75}, "added_cations_1e14_per_cm2": {"Pm": 5.44, "Sn": 1.81}, "method": "Learned potentials made this structure. NEP89 quenched the two films, and PET-MAD relaxed them, and then, with every mass set to 25 u, melted the middle of the stack at 5000 K, held it at 3200 K for 4.5 ps, cooled it to 1400 K in 9 ps and then to 100 K, and relaxed it. r²SCAN in our DFT code at 500 eV (PAW, Γ point, dipole correction) then relaxed it for up to 12 steps, towards 0.12 eV/Å. Atoms tagged 0 stayed where the potentials put them, and those tagged 2 moved as one body. The undoped stacks' and crystalline oxides' values were calculated beforehand in our DFT code, with the same PAW files. A threshold shift is the vacuum step of a blank, which is the same stack with a layer of HfO₂, less this stack's. The learned potential is poor for open 4f shells, so it melted La in place of Pm, and only the DFT relaxation tells the two apart. There Pm is trivalent, with its 4f electrons held in the core, so their levels are left out of the gap.", "check_against_measurements": "This method missed its check: for six elements, differences between mean shifts were 0.32 V off, where 0.25 was allowed and predicting no change gives 0.44. That supports a large change's direction, and not its size. The other quantities are unchecked. No measured shift was compared for Pm. No measured shift was compared for Sn.", "limits": "There is no silicon channel, gate metal or fixed charge, and the layer was put at the interface by hand. The potentials have no explicit long-range electrostatics. PET-MAD's energies favour large dipoles more than r²SCAN's do, so it probably exaggerates differences between layers. The slab's free faces can set its gap. The melt's height is fixed by an assumed volume for each oxide, which the added thickness mostly repeats.", "note": "This is one small glass. Its step scatters from glass to glass by 0.6 to 1.2 V, depending on the layer, so only the mean of many is a prediction. A state's shares are as our DFT code divides it among the atoms, and another division would give other shares.", "caution": "Some of these results are doubtful; see the notes after them.", "zero_of_the_shifts": "The blank only adds HfO₂ to HfO₂, which should shift nothing, yet its vacuum step lies 0.26 ± 0.05 V from that of the stack with no layer, for an unknown cause. So the zero of these shifts is unsure by about that much, and those from the blank were mostly more negative than the measured ones.", "threshold_shift_of_all_cells_V": {"mean": -0.425, "standard_error": 0.08, "cells": 123, "mean_from_the_stack_with_no_layer": -0.168}, "r2SCAN": {"vacuum_step_hafnia_less_silica_eV": -1.619, "slab_gap_eV": 4.091, "highest_filled_state_shares": {"O": 0.95, "Si": 0.0, "Hf": 0.05, "Pm": 0.0, "Sn": 0.0}, "lowest_empty_state_shares": {"O": 0.56, "Si": 0.02, "Hf": 0.09, "Pm": 0.22, "Sn": 0.11}, "threshold_shift_V": -0.077, "largest_force_left_eV_per_angstrom": 0.041, "dopants": {"Pm": {"effective_coordination_number": 5.61, "oxygen_bond_angstrom": 2.405, "share_of_its_oxygens_on_Si": 0.19, "share_of_its_oxygens_on_Hf": 0.81}, "Sn": {"effective_coordination_number": 5.72, "oxygen_bond_angstrom": 2.064, "share_of_its_oxygens_on_Si": 0.5, "share_of_its_oxygens_on_Hf": 0.58}}, "Si_O_Si_bridges": 43, "oxygens_on_one_Si": 10, "O_O_bonds": 0}, "structure_from_the_learned_potentials": {"cell_angstrom": [10.5, 10.5, 29.0], "elements": "O O O O O Si Si O O O O O O O Si O O Si O O O Si Si Si Si O O Si O O O Si O Si O O O O O O O Si O O O Si O Si O O Si Si O O Si O Si O O Si Si O O O Si O Si O O Si O Si O O O O Hf Hf O Hf Hf O O O O O O O O Hf O O Hf Hf O Hf O Hf Hf O O O Hf O Hf Hf O Hf O Hf O O O O Hf O Hf Hf O Hf O Hf O Hf O O O O O O O O O O O O O O O Hf Hf Hf O O Pm Sn O O O O O O O O Sn Pm Pm O Pm O O O Pm Pm O", "tags": "000100001100000111100001011101001111100100100110101111101101001110011110211212212211111222212122211111211222112122121222111211122212112221212112111111111111111111111", "positions_angstrom": [[8.595, 2.858, 5.074], [7.49, 2.323, 7.385], [4.572, 2.184, 7.669], [5.029, 2.66, 12.352], [8.938, 7.068, 8.326], [7.246, 3.088, 5.976], [4.482, 1.883, 6.08], [7.182, 4.684, 6.258], [6.877, 4.079, 11.176], [4.637, 10.448, 9.333], [0.291, 10.341, 7.739], [3.583, 8.041, 5.623], [9.866, 8.601, 6.033], [5.073, 6.066, 6.187], [10.054, 2.414, 5.677], [9.437, 4.004, 11.792], [3.733, 5.963, 11.686], [4.649, 1.559, 9.228], [3.49, 1.871, 10.375], [5.875, 2.416, 5.396], [7.478, 7.368, 6.224], [3.532, 6.531, 6.227], [8.811, 2.454, 8.307], [4.362, 7.424, 11.659], [6.568, 6.095, 6.761], [8.755, 3.742, 9.262], [2.126, 9.41, 10.228], [3.624, 1.888, 11.999], [2.935, 6.519, 7.747], [3.108, 4.45, 9.844], [10.207, 0.818, 5.339], [3.209, 9.513, 6.21], [1.543, 5.035, 12.391], [9.869, 7.672, 13.124], [9.993, 9.365, 10.027], [0.671, 0.09, 12.091], [8.998, 1.147, 9.225], [2.65, 5.409, 5.413], [6.499, 6.269, 8.382], [6.037, 2.026, 9.922], [4.184, 0.282, 5.835], [2.167, 3.931, 5.954], [1.433, 6.053, 9.852], [8.343, 9.506, 7.852], [10.048, 2.59, 7.287], [7.682, 6.931, 9.365], [2.363, 2.613, 12.704], [9.527, 10.202, 8.749], [8.316, 6.004, 10.512], [0.786, 3.398, 5.251], [2.377, 5.339, 11.055], [0.735, 9.353, 11.079], [7.229, 8.249, 10.231], [4.276, 8.038, 10.145], [9.41, 4.48, 13.326], [2.064, 4.099, 7.588], [3.511, 9.28, 9.392], [10.315, 8.374, 14.535], [1.741, 9.798, 5.615], [8.368, 4.415, 10.662], [8.673, 8.107, 7.057], [3.147, 9.31, 7.813], [4.036, 4.656, 14.907], [3.627, 0.495, 12.844], [6.996, 8.384, 11.86], [3.262, 2.797, 5.549], [2.335, 5.307, 8.659], [5.931, 7.126, 12.169], [6.196, 9.643, 12.462], [6.382, 2.56, 11.415], [8.374, 8.19, 12.695], [0.245, 10.005, 6.149], [3.928, 2.768, 23.859], [5.078, 2.64, 20.168], [5.184, 9.852, 20.262], [1.486, 2.768, 23.919], [0.39, 1.092, 19.452], [2.636, 4.517, 23.494], [9.136, 8.017, 21.905], [9.744, 7.778, 16.408], [0.047, 6.266, 22.395], [9.176, 9.772, 23.855], [5.812, 0.031, 15.189], [2.72, 6.808, 19.095], [8.872, 2.528, 16.405], [6.762, 0.183, 17.829], [9.67, 8.174, 18.404], [9.176, 2.771, 23.857], [6.734, 2.769, 23.912], [2.635, 1.017, 23.493], [6.416, 1.02, 22.094], [0.326, 6.188, 20.244], [7.882, 4.519, 23.486], [4.029, 1.092, 19.771], [1.486, 9.765, 23.918], [0.049, 2.769, 22.389], [9.138, 1.025, 21.901], [10.132, 4.258, 16.282], [7.579, 2.082, 17.854], [5.807, 5.841, 16.916], [2.614, 9.463, 19.37], [8.168, 6.298, 19.658], [2.635, 8.016, 23.495], [0.003, 3.591, 14.205], [9.381, 4.693, 19.737], [5.297, 6.269, 22.385], [6.411, 4.52, 22.095], [7.882, 8.018, 23.487], [4.192, 8.615, 17.52], [2.564, 9.947, 17.209], [3.888, 1.02, 21.907], [0.085, 9.727, 20.259], [6.735, 6.27, 23.91], [3.928, 9.772, 23.864], [6.119, 9.094, 16.697], [3.887, 8.023, 21.908], [4.332, 8.118, 19.565], [7.885, 1.02, 23.484], [1.164, 1.018, 22.103], [0.051, 9.767, 22.388], [3.839, 1.106, 17.66], [6.501, 5.804, 18.793], [9.107, 5.908, 16.317], [5.298, 2.769, 22.386], [1.358, 8.144, 17.195], [2.454, 2.508, 15.387], [10.428, 2.952, 20.317], [1.162, 4.52, 22.108], [1.488, 6.266, 23.925], [3.931, 6.269, 23.861], [0.941, 0.528, 17.624], [6.736, 9.77, 23.913], [5.26, 7.9, 15.102], [7.634, 3.914, 18.807], [9.133, 4.525, 21.902], [3.884, 4.523, 21.905], [9.176, 6.268, 23.866], [8.919, 1.079, 18.968], [1.164, 8.013, 22.106], [4.059, 2.856, 16.553], [5.297, 9.77, 22.389], [0.986, 8.003, 19.323], [3.519, 4.272, 17.768], [6.413, 8.02, 22.096], [2.468, 4.423, 19.839], [2.167, 4.126, 14.083], [1.384, 5.22, 15.666], [5.116, 6.236, 20.174], [2.946, 9.86, 15.245], [6.067, 2.681, 16.381], [7.987, 4.184, 14.088], [0.152, 4.374, 18.162], [6.31, 7.954, 18.625], [0.464, 7.99, 11.97], [4.646, 9.527, 13.874], [7.338, 1.725, 14.467], [6.224, 5.767, 14.67], [3.589, 8.27, 12.782], [3.259, 6.427, 16.589], [7.952, 8.53, 16.235], [7.461, 1.778, 12.293], [9.678, 6.082, 13.435], [8.05, 9.27, 19.654], [1.429, 0.689, 14.021], [2.265, 2.01, 19.74]]}, "structure_after_r2SCAN": {"cell_angstrom": [10.5, 10.5, 29.0], "elements": "O O O O O Si Si O O O O O O O Si O O Si O O O Si Si Si Si O O Si O O O Si O Si O O O O O O O Si O O O Si O Si O O Si Si O O Si O Si O O Si Si O O O Si O Si O O Si O Si O O O O Hf Hf O Hf Hf O O O O O O O O Hf O O Hf Hf O Hf O Hf Hf O O O Hf O Hf Hf O Hf O Hf O O O O Hf O Hf Hf O Hf O Hf O Hf O O O O O O O O O O O O O O O Hf Hf Hf O O Pm Sn O O O O O O O O Sn Pm Pm O Pm O O O Pm Pm O", "tags": "000100001100000111100001011101001111100100100110101111101101001110011110211212212211111222212122211111211222112122121222111211122212112221212112111111111111111111111", "positions_angstrom": [[8.595, 2.858, 5.074], [7.49, 2.323, 7.385], [4.572, 2.184, 7.669], [5.134, 2.676, 12.32], [8.938, 7.068, 8.326], [7.246, 3.088, 5.976], [4.482, 1.883, 6.08], [7.182, 4.684, 6.258], [6.894, 4.059, 11.081], [4.637, 10.46, 9.349], [0.291, 10.341, 7.739], [3.583, 8.041, 5.623], [9.866, 8.601, 6.033], [5.073, 6.066, 6.187], [10.054, 2.414, 5.677], [9.453, 4.067, 11.729], [3.686, 6.042, 11.721], [4.716, 1.562, 9.198], [3.564, 2.014, 10.275], [5.875, 2.416, 5.396], [7.478, 7.368, 6.224], [3.532, 6.531, 6.227], [8.811, 2.454, 8.307], [4.354, 7.484, 11.606], [6.568, 6.095, 6.761], [8.781, 3.782, 9.206], [2.137, 9.493, 10.218], [3.69, 2.047, 11.884], [2.935, 6.519, 7.747], [3.135, 4.536, 9.867], [10.207, 0.818, 5.339], [3.209, 9.513, 6.21], [1.454, 5.175, 12.319], [9.862, 7.778, 13.003], [9.991, 9.363, 10.012], [0.613, 0.144, 12.053], [9.002, 1.152, 9.228], [2.65, 5.409, 5.413], [6.499, 6.269, 8.382], [6.127, 1.944, 9.903], [4.184, 0.282, 5.835], [2.167, 3.931, 5.954], [1.392, 6.078, 9.796], [8.343, 9.506, 7.852], [10.048, 2.59, 7.287], [7.673, 6.942, 9.34], [2.457, 2.818, 12.584], [9.527, 10.202, 8.749], [8.288, 6.039, 10.512], [0.786, 3.398, 5.251], [2.344, 5.444, 11.019], [0.742, 9.413, 11.05], [7.202, 8.282, 10.134], [4.246, 8.021, 10.073], [9.366, 4.615, 13.233], [2.064, 4.099, 7.588], [3.505, 9.307, 9.379], [10.325, 8.525, 14.372], [1.741, 9.798, 5.615], [8.376, 4.448, 10.599], [8.673, 8.107, 7.057], [3.147, 9.31, 7.813], [4.055, 4.866, 14.76], [3.585, 0.62, 12.653], [6.983, 8.456, 11.745], [3.262, 2.797, 5.549], [2.335, 5.307, 8.659], [5.93, 7.178, 12.112], [6.138, 9.724, 12.221], [6.486, 2.522, 11.375], [8.365, 8.285, 12.571], [0.245, 10.005, 6.149], [4.017, 3.059, 23.53], [5.309, 2.82, 19.781], [5.273, 10.131, 19.949], [1.575, 3.058, 23.591], [0.475, 1.381, 19.152], [2.725, 4.808, 23.165], [9.225, 8.307, 21.577], [9.819, 7.941, 16.228], [0.136, 6.557, 22.067], [9.266, 10.063, 23.527], [5.869, 0.254, 14.945], [2.822, 7.028, 18.838], [8.839, 2.759, 16.249], [6.825, 0.417, 17.577], [9.778, 8.451, 18.189], [9.265, 3.062, 23.529], [6.824, 3.06, 23.584], [2.724, 1.307, 23.164], [6.505, 1.31, 21.766], [0.438, 6.437, 19.935], [7.971, 4.809, 23.158], [4.123, 1.361, 19.458], [1.575, 10.056, 23.59], [0.138, 3.059, 22.061], [9.227, 1.316, 21.573], [10.171, 4.459, 16.131], [7.557, 2.335, 17.717], [5.794, 6.108, 16.675], [2.714, 9.702, 19.101], [8.274, 6.6, 19.391], [2.724, 8.306, 23.167], [-0.026, 3.748, 14.121], [9.436, 4.983, 19.457], [5.386, 6.56, 22.057], [6.5, 4.81, 21.767], [7.971, 8.309, 23.159], [4.26, 8.818, 17.242], [2.635, 10.166, 16.953], [3.977, 1.31, 21.579], [0.19, 10.027, 19.953], [6.824, 6.56, 23.582], [4.018, 10.062, 23.536], [6.206, 9.3, 16.443], [3.976, 8.314, 21.58], [4.442, 8.38, 19.284], [7.974, 1.31, 23.156], [1.253, 1.309, 21.775], [0.14, 10.057, 22.06], [3.892, 1.328, 17.374], [6.611, 6.102, 18.504], [9.127, 6.085, 16.274], [5.387, 3.059, 22.058], [1.447, 8.34, 16.962], [2.431, 2.743, 15.236], [10.517, 3.238, 20.015], [1.251, 4.81, 21.779], [1.577, 6.557, 23.597], [4.02, 6.56, 23.533], [1.015, 0.774, 17.339], [6.825, 10.06, 23.585], [5.36, 8.107, 14.87], [7.726, 4.218, 18.562], [9.222, 4.815, 21.574], [3.973, 4.814, 21.577], [9.266, 6.559, 23.538], [8.974, 1.327, 18.726], [1.253, 8.304, 21.778], [4.064, 3.134, 16.358], [5.386, 10.06, 22.061], [1.094, 8.269, 19.08], [3.52, 4.537, 17.574], [6.502, 8.311, 21.768], [2.357, 4.696, 19.532], [2.163, 4.345, 13.968], [1.407, 5.484, 15.5], [5.247, 6.521, 19.886], [2.975, 10.084, 15.002], [6.062, 2.944, 16.212], [7.908, 4.383, 13.955], [0.328, 4.584, 17.957], [6.424, 8.237, 18.359], [0.498, 8.016, 11.881], [4.68, 9.705, 13.676], [7.334, 2.009, 14.448], [6.119, 5.937, 14.432], [3.595, 8.393, 12.677], [3.309, 6.631, 16.466], [8.066, 8.774, 16.079], [7.573, 1.812, 12.287], [9.647, 6.205, 13.361], [8.175, 9.563, 19.288], [1.563, 0.94, 13.808], [2.358, 2.318, 19.425]]}, "notes_on_the_results": {"known_limit": "Where our DFT code holds a lanthanide's 4f shell in the core, it uses pslibrary's PAW files with an added f projector. That projector was set by agreement with VASP, so a repeat in VASP isn't wholly independent. "}, "run_times": ["melt and quench of 2 cells with the learned potential PET-MAD, 64 runs (165 atoms): 2,199 to 6,314 s each on 4 vCPUs (AMD EPYC, Intel Xeon).", "r²SCAN relaxation in our DFT code, 126 runs (165 atoms): 157 to 1,215 s each on 16 vCPUs (AMD EPYC, Intel Xeon).", "HSE06 single point in our DFT code, 4 runs (165 atoms): 413 to 1,012 s each on 16 vCPUs (AMD EPYC, Intel Xeon)."]}